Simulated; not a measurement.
{"material": "amorphous B₀.₈Sc₀.₂O₁.₅ on 4H-SiC", "family": "amorphous insulators on GaN and silicon carbide", "design": {"channel": "4H-SiC", "host": "B", "guest": "Sc", "share": 0.2, "nitrogen": 0}, "what": "one periodic stack of amorphous B₀.₈Sc₀.₂O₁.₅ and 4H-SiC(0001), with two interfaces", "formula": "Sc9B37C120H24O81Si120", "method": "Quenched from the melt with the learned potential PET-MAD, and partly relaxed in r²SCAN with the channel's inner planes held. The barriers use this stack's line-up, HSE06 edges for the channel, and dielectric-dependent PBE0 edges for the vibrating glass. The channel is two mirrored halves, whose backs are capped with hydrogen and face each other across a gap.", "check_against_measurements": {"summary": "Barriers for holes were compared with 18 photoemission values from three groups, mostly of simple oxides on GaN. A change of insulator within one group's values was 0.63 eV off, against 1.03 eV for predicting no change, but among the metal oxides alone it was hardly better than predicting no change. Barriers for electrons failed the same check (1.6 eV off, no better than no change), and oxynitrides, the interface's own dipole and the other properties are unchecked.", "properties": {"barrier for holes": {"bar": "missed, with an error in a change of 0.63 eV, where 0.5 was allowed and predicting no change gives 1.03", "least_change_taken_as_resolved": "0.65 eV"}}, "failed": {"barrier for electrons": "an error in a change of 1.63 eV, against a bar of 0.50 and 1.60 for predicting no change"}}, "known_limit": "Against 12 measured cases on GaN and SiC, ten of this method's conduction edges were within about 0.8 eV, as often high as low. MgO's was about 3 eV too low, and that of an oxide of Al and Ti 1.5 eV too high. So a change in the barrier for electrons between insulators was no better than predicting none.", "caveats": ["By our own rule, a cell is partly crystallised if its cations' strongest Bragg peak is over half a perfect crystal's. Glassy ones have 0.15 to 0.4 of it, and some lie between.", "The hybrid's gaps of these glasses can miss those of real films by about 2 eV either way. Silica's is 9.9 eV against a measured 8.9 (Afanas'ev and Stesmans, 2000), and MgO's barriers on GaN are 2.3 eV for holes and 0.1 for electrons, against a measured 1.2 and 2.8 (Supardan and colleagues, 2019)."], "quench_ps": 13.8, "partly_crystallised": false, "strongest_bragg_peak_of_the_cations": 0.145, "barriers_ev": {"electrons": 2.445, "holes": 3.201}, "r2scan_gap_at_one_k_point_ev": 2.463, "largest_force_left_ev_angstrom": 0.076, "structure_from_learned_potential": {"lattice_angstrom": [[9.228, 5.328, 0.0], [-9.228, 5.328, 0.0], [0.0, 0.0, 45.959]], "sites_fractional": [["Si", 0.0054, 0.5027, 0.5953], ["Si", 0.1673, 0.8376, 0.5965], ["Si", 0.0064, 0.001, 0.5963], ["Si", 0.1724, 0.3345, 0.5956], ["Si", 0.3262, 0.6641, 0.5959], ["Si", 0.3319, 0.1634, 0.5956], ["Si", 0.4943, 0.4975, 0.5969], ["Si", 0.6621, 0.8359, 0.5976], ["Si", 0.5005, 0.9972, 0.5952], ["Si", 0.6701, 0.3304, 0.5959], ["Si", 0.8361, 0.667, 0.5973], ["Si", 0.8342, 0.1703, 0.5955], ["C", 0.1659, 0.6707, 0.582], ["C", 0.3353, 0.9995, 0.582], ["C", 0.1685, 0.1679, 0.5814], ["C", 0.3334, 0.5023, 0.5817], ["C", 0.496, 0.8292, 0.5823], ["C", 0.5021, 0.333, 0.584], ["C", 0.6657, 0.6672, 0.5853], ["C", 0.8349, 0.0008, 0.5846], ["C", 0.6664, 0.1645, 0.5815], ["C", 0.835, 0.4993, 0.583], ["C", 0.9995, 0.8324, 0.5821], ["C", 0.0034, 0.3341, 0.5827], ["Si", 0.1666, 0.668, 0.5412], ["Si", 0.3335, 0.9996, 0.5413], ["Si", 0.1668, 0.1668, 0.5411], ["Si", 0.3335, 0.5006, 0.5412], ["Si", 0.4989, 0.832, 0.5414], ["Si", 0.5002, 0.3331, 0.542], ["Si", 0.6664, 0.667, 0.5425], ["Si", 0.8337, 0.0, 0.5422], ["Si", 0.6663, 0.1662, 0.541], ["Si", 0.8338, 0.5002, 0.5417], ["Si", 0.9999, 0.8329, 0.5415], ["Si", 0.0007, 0.3333, 0.5414], ["C", 0.1667, 0.5, 0.5279], ["C", 0.3333, 0.8333, 0.5279], ["C", 0.1667, 1.0, 0.5279], ["C", 0.3333, 0.3333, 0.5279], ["C", 0.5, 0.6667, 0.5279], ["C", 0.5, 0.1667, 0.5279], ["C", 0.6667, 0.5, 0.5279], ["C", 0.8333, 0.8333, 0.5279], ["C", 0.6667, 1.0, 0.5279], ["C", 0.8333, 0.3333, 0.5279], ["C", 0.0, 0.6667, 0.5279], ["C", 0.0, 0.1667, 0.5279], ["Si", 0.1667, 0.5, 0.4867], ["Si", 0.3333, 0.8333, 0.4867], ["Si", 0.1667, 1.0, 0.4867], ["Si", 0.3333, 0.3333, 0.4867], ["Si", 0.5, 0.6667, 0.4867], ["Si", 0.5, 0.1667, 0.4867], ["Si", 0.6667, 0.5, 0.4867], ["Si", 0.8333, 0.8333, 0.4867], ["Si", 0.6667, 1.0, 0.4867], ["Si", 0.8333, 0.3333, 0.4867], ["Si", 0.0, 0.6667, 0.4867], ["Si", 0.0, 0.1667, 0.4867], ["C", 0.1667, 0.6667, 0.473], ["C", 0.3333, 0.0, 0.473], ["C", 0.1667, 0.1667, 0.473], ["C", 0.3333, 0.5, 0.473], ["C", 0.5, 0.8333, 0.473], ["C", 0.5, 0.3333, 0.473], ["C", 0.6667, 0.6667, 0.473], ["C", 0.8333, 0.0, 0.473], ["C", 0.6667, 0.1667, 0.473], ["C", 0.8333, 0.5, 0.473], ["C", 0.0, 0.8333, 0.473], ["C", 0.0, 0.3333, 0.473], ["Si", 0.1667, 0.6667, 0.4319], ["Si", 0.3333, 0.0, 0.4319], ["Si", 0.1667, 0.1667, 0.4319], ["Si", 0.3333, 0.5, 0.4319], ["Si", 0.5, 0.8333, 0.4319], ["Si", 0.5, 0.3333, 0.4319], ["Si", 0.6667, 0.6667, 0.4319], ["Si", 0.8333, 0.0, 0.4319], ["Si", 0.6667, 0.1667, 0.4319], ["Si", 0.8333, 0.5, 0.4319], ["Si", 0.0, 0.8333, 0.4319], ["Si", 0.0, 0.3333, 0.4319], ["C", 1.0, 0.5, 0.4183], ["C", 0.1667, 0.8333, 0.4183], ["C", 0.0, 0.0, 0.4183], ["C", 0.1667, 0.3333, 0.4183], ["C", 0.3333, 0.6667, 0.4183], ["C", 0.3333, 0.1667, 0.4183], ["C", 0.5, 0.5, 0.4183], ["C", 0.6667, 0.8333, 0.4183], ["C", 0.5, 1.0, 0.4183], ["C", 0.6667, 0.3333, 0.4183], ["C", 0.8333, 0.6667, 0.4183], ["C", 0.8333, 0.1667, 0.4183], ["Si", 1.0, 0.5, 0.3771], ["Si", 0.1667, 0.8333, 0.3771], ["Si", 0.0, 0.0, 0.3771], ["Si", 0.1667, 0.3333, 0.3771], ["Si", 0.3333, 0.6667, 0.3771], ["Si", 0.3333, 0.1667, 0.3771], ["Si", 0.5, 0.5, 0.3771], ["Si", 0.6667, 0.8333, 0.3771], ["Si", 0.5, 1.0, 0.3771], ["Si", 0.6667, 0.3333, 0.3771], ["Si", 0.8333, 0.6667, 0.3771], ["Si", 0.8333, 0.1667, 0.3771], ["C", 0.1667, 0.6667, 0.3634], ["C", 0.3333, 0.0, 0.3634], ["C", 0.1667, 0.1667, 0.3634], ["C", 0.3333, 0.5, 0.3634], ["C", 0.5, 0.8333, 0.3634], ["C", 0.5, 0.3333, 0.3634], ["C", 0.6667, 0.6667, 0.3634], ["C", 0.8333, 0.0, 0.3634], ["C", 0.6667, 0.1667, 0.3634], ["C", 0.8333, 0.5, 0.3634], ["C", 0.0, 0.8333, 0.3634], ["C", 0.0, 0.3333, 0.3634], ["H", 0.1667, 0.6667, 0.3401], ["H", 0.3333, 0.0, 0.3401], ["H", 0.1667, 0.1667, 0.3401], ["H", 0.3333, 0.5, 0.3401], ["H", 0.5, 0.8333, 0.3401], ["H", 0.5, 0.3333, 0.3401], ["H", 0.6667, 0.6667, 0.3401], ["H", 0.8333, 0.0, 0.3401], ["H", 0.6667, 0.1667, 0.3401], ["H", 0.8333, 0.5, 0.3401], ["H", 0.0, 0.8333, 0.3401], ["H", 0.0, 0.3333, 0.3401], ["Si", 0.9971, 0.4984, 0.9979], ["Si", 0.1656, 0.8353, 0.9983], ["Si", 0.0049, 0.0115, 0.0001], ["Si", 0.1658, 0.3343, 0.0025], ["Si", 0.3334, 0.6675, 0.999], ["Si", 0.3317, 0.1673, 0.0006], ["Si", 0.4988, 0.4971, 0.0004], ["Si", 0.6684, 0.8409, 0.9997], ["Si", 0.4976, 0.0003, 0.999], ["Si", 0.6584, 0.3353, 0.9988], ["Si", 0.8299, 0.6721, 0.9968], ["Si", 0.8318, 0.1715, 0.002], ["C", 0.1643, 0.6666, 0.012], ["C", 0.3318, 0.9996, 0.0135], ["C", 0.1678, 0.1695, 0.0154], ["C", 0.3338, 0.5019, 0.0135], ["C", 0.4996, 0.835, 0.0132], ["C", 0.4969, 0.3329, 0.015], ["C", 0.6651, 0.6699, 0.0124], ["C", 0.8352, 0.0045, 0.0139], ["C", 0.6628, 0.1696, 0.0131], ["C", 0.831, 0.5034, 0.0111], ["C", 0.9977, 0.8374, 0.0116], ["C", 0.9995, 0.337, 0.0146], ["Si", 0.1661, 0.6666, 0.0538], ["Si", 0.3332, 0.9997, 0.0544], ["Si", 0.1669, 0.1667, 0.0556], ["Si", 0.3338, 0.5006, 0.0547], ["Si", 0.4996, 0.8335, 0.0544], ["Si", 0.4995, 0.3329, 0.0552], ["Si", 0.6668, 0.6673, 0.0541], ["Si", 0.8339, 0.0005, 0.055], ["Si", 0.6652, 0.1673, 0.0545], ["Si", 0.833, 0.501, 0.0536], ["Si", 0.9994, 0.8338, 0.0538], ["Si", 0.9999, 0.3346, 0.0552], ["C", 0.1667, 0.5, 0.0684], ["C", 0.3333, 0.8333, 0.0684], ["C", 0.1667, 1.0, 0.0684], ["C", 0.3333, 0.3333, 0.0684], ["C", 0.5, 0.6667, 0.0684], ["C", 0.5, 0.1667, 0.0684], ["C", 0.6667, 0.5, 0.0684], ["C", 0.8333, 0.8333, 0.0684], ["C", 0.6667, 1.0, 0.0684], ["C", 0.8333, 0.3333, 0.0684], ["C", 0.0, 0.6667, 0.0684], ["C", 0.0, 0.1667, 0.0684], ["Si", 0.1667, 0.5, 0.1096], ["Si", 0.3333, 0.8333, 0.1096], ["Si", 0.1667, 1.0, 0.1096], ["Si", 0.3333, 0.3333, 0.1096], ["Si", 0.5, 0.6667, 0.1096], ["Si", 0.5, 0.1667, 0.1096], ["Si", 0.6667, 0.5, 0.1096], ["Si", 0.8333, 0.8333, 0.1096], ["Si", 0.6667, 1.0, 0.1096], ["Si", 0.8333, 0.3333, 0.1096], ["Si", 0.0, 0.6667, 0.1096], ["Si", 0.0, 0.1667, 0.1096], ["C", 0.1667, 0.6667, 0.1233], ["C", 0.3333, 0.0, 0.1233], ["C", 0.1667, 0.1667, 0.1233], ["C", 0.3333, 0.5, 0.1233], ["C", 0.5, 0.8333, 0.1233], ["C", 0.5, 0.3333, 0.1233], ["C", 0.6667, 0.6667, 0.1233], ["C", 0.8333, 0.0, 0.1233], ["C", 0.6667, 0.1667, 0.1233], ["C", 0.8333, 0.5, 0.1233], ["C", 0.0, 0.8333, 0.1233], ["C", 0.0, 0.3333, 0.1233], ["Si", 0.1667, 0.6667, 0.1644], ["Si", 0.3333, 0.0, 0.1644], ["Si", 0.1667, 0.1667, 0.1644], ["Si", 0.3333, 0.5, 0.1644], ["Si", 0.5, 0.8333, 0.1644], ["Si", 0.5, 0.3333, 0.1644], ["Si", 0.6667, 0.6667, 0.1644], ["Si", 0.8333, 0.0, 0.1644], ["Si", 0.6667, 0.1667, 0.1644], ["Si", 0.8333, 0.5, 0.1644], ["Si", 0.0, 0.8333, 0.1644], ["Si", 0.0, 0.3333, 0.1644], ["C", 1.0, 0.5, 0.1779], ["C", 0.1667, 0.8333, 0.1779], ["C", 0.0, 0.0, 0.1779], ["C", 0.1667, 0.3333, 0.1779], ["C", 0.3333, 0.6667, 0.1779], ["C", 0.3333, 0.1667, 0.1779], ["C", 0.5, 0.5, 0.1779], ["C", 0.6667, 0.8333, 0.1779], ["C", 0.5, 1.0, 0.1779], ["C", 0.6667, 0.3333, 0.1779], ["C", 0.8333, 0.6667, 0.1779], ["C", 0.8333, 0.1667, 0.1779], ["Si", 1.0, 0.5, 0.2191], ["Si", 0.1667, 0.8333, 0.2191], ["Si", 0.0, 0.0, 0.2191], ["Si", 0.1667, 0.3333, 0.2191], ["Si", 0.3333, 0.6667, 0.2191], ["Si", 0.3333, 0.1667, 0.2191], ["Si", 0.5, 0.5, 0.2191], ["Si", 0.6667, 0.8333, 0.2191], ["Si", 0.5, 1.0, 0.2191], ["Si", 0.6667, 0.3333, 0.2191], ["Si", 0.8333, 0.6667, 0.2191], ["Si", 0.8333, 0.1667, 0.2191], ["C", 0.1667, 0.6667, 0.2329], ["C", 0.3333, 0.0, 0.2329], ["C", 0.1667, 0.1667, 0.2329], ["C", 0.3333, 0.5, 0.2329], ["C", 0.5, 0.8333, 0.2329], ["C", 0.5, 0.3333, 0.2329], ["C", 0.6667, 0.6667, 0.2329], ["C", 0.8333, 0.0, 0.2329], ["C", 0.6667, 0.1667, 0.2329], ["C", 0.8333, 0.5, 0.2329], ["C", 0.0, 0.8333, 0.2329], ["C", 0.0, 0.3333, 0.2329], ["H", 0.1667, 0.6667, 0.2561], ["H", 0.3333, 0.0, 0.2561], ["H", 0.1667, 0.1667, 0.2561], ["H", 0.3333, 0.5, 0.2561], ["H", 0.5, 0.8333, 0.2561], ["H", 0.5, 0.3333, 0.2561], ["H", 0.6667, 0.6667, 0.2561], ["H", 0.8333, 0.0, 0.2561], ["H", 0.6667, 0.1667, 0.2561], ["H", 0.8333, 0.5, 0.2561], ["H", 0.0, 0.8333, 0.2561], ["H", 0.0, 0.3333, 0.2561], ["O", 0.2589, 0.7039, 0.7635], ["O", 0.5939, 0.9448, 0.7262], ["O", 0.3236, 0.1672, 0.9654], ["O", 0.2936, 0.6513, 0.6318], ["O", 0.3505, 0.5795, 0.9166], ["O", 0.0564, 0.5503, 0.9141], ["B", 0.7283, 0.1164, 0.8005], ["Sc", 0.4711, 0.4276, 0.8376], ["O", 0.7976, 0.833, 0.9247], ["B", 0.3888, 0.7068, 0.766], ["B", 0.9376, 0.2305, 0.7352], ["O", 0.2289, 0.2784, 0.7175], ["B", 0.5643, 0.4837, 0.9044], ["O", 0.3054, 0.2315, 0.8048], ["O", 0.0428, 0.6254, 0.7351], ["O", 0.1788, 0.0031, 0.672], ["B", 0.3882, 0.1722, 0.8159], ["O", 0.3561, 0.8377, 0.8182], ["O", 0.7034, 0.6211, 0.6736], ["O", 0.0282, 0.0532, 0.9638], ["B", 0.1648, 0.2002, 0.8014], ["O", 0.7863, 0.0459, 0.9252], ["O", 0.8432, 0.6743, 0.7487], ["B", 0.4488, 0.9807, 0.8096], ["O", 0.4598, 0.7018, 0.7417], ["O", 0.582, 0.1324, 0.7017], ["O", 0.891, 0.3051, 0.9229], ["O", 0.0313, 0.9069, 0.7114], ["O", 0.1102, 0.2113, 0.9222], ["B", 0.1824, 0.4222, 0.8181], ["O", 0.1643, 0.8433, 0.9633], ["Sc", 0.2291, 0.0058, 0.9369], ["O", 0.6289, 0.338, 0.9634], ["O", 0.3062, 0.1359, 0.6303], ["O", 0.8409, 0.0919, 0.8049], ["B", 0.16, 0.5859, 0.6463], ["O", 0.828, 0.8724, 0.7867], ["Sc", 0.956, 0.4728, 0.7004], ["O", 0.272, 0.4335, 0.8409], ["O", 0.8525, 0.6653, 0.6321], ["O", 0.5145, 0.9895, 0.6309], ["B", 0.1968, 0.7243, 0.7388], ["O", 0.8872, 0.3204, 0.7449], ["B", 0.9453, 0.6277, 0.7593], ["B", 0.5841, 0.0029, 0.7006], ["O", 0.7269, 0.3948, 0.7098], ["O", 0.2636, 0.82, 0.7178], ["O", 0.3212, 0.4131, 0.6754], ["B", 0.5836, 0.8102, 0.7297], ["O", 0.1394, 0.3121, 0.7979], ["B", 0.8231, 0.6386, 0.6614], ["O", 0.1985, 0.3479, 0.631], ["B", 0.7701, 0.266, 0.6448], ["O", 0.6942, 0.7862, 0.7229], ["B", 0.3794, 0.6849, 0.9355], ["B", 0.4323, 0.7543, 0.8194], ["O", 0.0507, 0.0611, 0.801], ["B", 0.4474, 0.9437, 0.9362], ["Sc", 0.1259, 0.6853, 0.817], ["B", 0.7547, 0.9175, 0.9389], ["O", 0.8188, 0.6803, 0.961], ["O", 0.6925, 0.3209, 0.6315], ["B", 0.8308, 0.349, 0.7699], ["O", 0.6288, 0.5488, 0.8125], ["B", 0.9765, 0.4447, 0.9337], ["O", 0.6815, 0.8666, 0.9646], ["B", 0.5796, 0.9259, 0.6462], ["O", 0.0203, 0.3013, 0.7097], ["B", 0.3295, 0.4118, 0.6463], ["B", 0.0751, 0.6228, 0.8886], ["B", 0.0628, 0.1117, 0.9015], ["Sc", 0.3394, 0.589, 0.8744], ["B", 0.1007, 0.1937, 0.9522], ["O", 0.0417, 0.0023, 0.6307], ["O", 0.0861, 0.9906, 0.9011], ["O", 0.7493, 0.2436, 0.7893], ["Sc", 0.8853, 0.8939, 0.7427], ["O", 0.3852, 0.0578, 0.8014], ["O", 0.9948, 0.694, 0.8862], ["O", 0.5825, 0.9322, 0.6757], ["O", 0.1729, 0.8657, 0.6322], ["Sc", 0.6817, 0.5711, 0.7146], ["O", 0.7942, 0.2871, 0.6745], ["B", 0.1755, 0.0101, 0.6403], ["O", 0.1497, 0.6003, 0.6754], ["O", 0.4777, 0.4473, 0.7165], ["Sc", 0.8145, 0.6746, 0.7996], ["O", 0.0305, 0.5103, 0.6308], ["O", 0.5052, 0.4972, 0.8792], ["O", 0.1331, 0.5145, 0.813], ["O", 0.0375, 0.1108, 0.6871], ["O", 0.1547, 0.3187, 0.9669], ["O", 0.3895, 0.0042, 0.9193], ["O", 0.8324, 0.1826, 0.9674], ["O", 0.4992, 0.9987, 0.9638], ["B", 0.1, 0.2316, 0.7037], ["O", 0.7004, 0.5898, 0.9145], ["B", 0.7695, 0.6972, 0.9342], ["O", 0.5899, 0.0137, 0.8083], ["B", 0.9839, 0.9548, 0.8776], ["O", 0.4709, 0.2402, 0.8385], ["O", 0.9194, 0.1039, 0.7437], ["O", 0.9373, 0.6621, 0.8353], ["O", 0.0284, 0.7216, 0.7823], ["O", 0.5007, 0.3606, 0.9215], ["B", 0.9481, 0.7249, 0.8614], ["B", 0.5392, 0.3827, 0.9506], ["B", 0.0811, 0.0107, 0.6908], ["O", 0.1708, 0.6381, 0.8677], ["O", 0.4539, 0.8264, 0.9256], ["O", 0.9819, 0.0844, 0.8765], ["O", 0.4608, 0.4766, 0.6319], ["O", 0.3339, 0.6582, 0.9641], ["O", 0.9183, 0.8388, 0.8608], ["O", 0.9301, 0.6341, 0.6789], ["B", 0.8314, 0.1781, 0.9382], ["O", 0.9883, 0.4816, 0.9626], ["O", 0.6429, 0.8556, 0.6327], ["Sc", 0.1381, 0.7976, 0.6846], ["O", 0.8492, 0.483, 0.7726], ["B", 0.9027, 0.0105, 0.7982], ["B", 0.3513, 0.3843, 0.7033], ["B", 0.6873, 0.2695, 0.696], ["O", 0.4716, 0.7264, 0.8445], ["O", 0.8268, 0.192, 0.6311], ["O", 0.5047, 0.4765, 0.9652], ["O", 0.4465, 0.7061, 0.7924]]}, "structure_after_r2scan": {"lattice_angstrom": [[9.228, 5.328, 0.0], [-9.228, 5.328, 0.0], [0.0, 0.0, 45.959]], "sites_fractional": [["Si", 0.006, 0.5008, 0.5954], ["Si", 0.1677, 0.8355, 0.5967], ["Si", 0.0067, 0.9995, 0.5967], ["Si", 0.173, 0.3329, 0.5958], ["Si", 0.3279, 0.6628, 0.5955], ["Si", 0.3323, 0.1617, 0.5959], ["Si", 0.4952, 0.4959, 0.597], ["Si", 0.6631, 0.8339, 0.5974], ["Si", 0.501, 0.9956, 0.5953], ["Si", 0.6706, 0.3288, 0.5961], ["Si", 0.8361, 0.6652, 0.5979], ["Si", 0.8346, 0.1681, 0.5953], ["C", 0.1666, 0.6692, 0.5821], ["C", 0.3359, 0.9981, 0.5823], ["C", 0.1688, 0.1665, 0.5817], ["C", 0.3343, 0.5006, 0.5817], ["C", 0.497, 0.8282, 0.5822], ["C", 0.5025, 0.3313, 0.5843], ["C", 0.6664, 0.6656, 0.5854], ["C", 0.8357, 0.9993, 0.5846], ["C", 0.6665, 0.1631, 0.5816], ["C", 0.8355, 0.4984, 0.5835], ["C", 0.9993, 0.8306, 0.5826], ["C", 0.0039, 0.3326, 0.5828], ["Si", 0.1666, 0.6678, 0.5412], ["Si", 0.3337, 0.9994, 0.5414], ["Si", 0.1668, 0.1666, 0.5413], ["Si", 0.3336, 0.5003, 0.5412], ["Si", 0.4989, 0.8318, 0.5413], ["Si", 0.5003, 0.3326, 0.5421], ["Si", 0.6664, 0.6666, 0.5425], ["Si", 0.834, 0.9997, 0.5422], ["Si", 0.6662, 0.1659, 0.5411], ["Si", 0.834, 0.5, 0.5418], ["Si", 0.9998, 0.8325, 0.5417], ["Si", 0.001, 0.3331, 0.5415], ["C", 0.1667, 0.5, 0.5279], ["C", 0.3333, 0.8333, 0.5279], ["C", 0.1667, 1.0, 0.5279], ["C", 0.3333, 0.3333, 0.5279], ["C", 0.5, 0.6667, 0.5279], ["C", 0.5, 0.1667, 0.5279], ["C", 0.6667, 0.5, 0.5279], ["C", 0.8333, 0.8333, 0.5279], ["C", 0.6667, 1.0, 0.5279], ["C", 0.8333, 0.3333, 0.5279], ["C", 0.0, 0.6667, 0.5279], ["C", 0.0, 0.1667, 0.5279], ["Si", 0.1667, 0.5, 0.4867], ["Si", 0.3333, 0.8333, 0.4867], ["Si", 0.1667, 1.0, 0.4867], ["Si", 0.3333, 0.3333, 0.4867], ["Si", 0.5, 0.6667, 0.4867], ["Si", 0.5, 0.1667, 0.4867], ["Si", 0.6667, 0.5, 0.4867], ["Si", 0.8333, 0.8333, 0.4867], ["Si", 0.6667, 1.0, 0.4867], ["Si", 0.8333, 0.3333, 0.4867], ["Si", 0.0, 0.6667, 0.4867], ["Si", 0.0, 0.1667, 0.4867], ["C", 0.1667, 0.6667, 0.473], ["C", 0.3333, 0.0, 0.473], ["C", 0.1667, 0.1667, 0.473], ["C", 0.3333, 0.5, 0.473], ["C", 0.5, 0.8333, 0.473], ["C", 0.5, 0.3333, 0.473], ["C", 0.6667, 0.6667, 0.473], ["C", 0.8333, 0.0, 0.473], ["C", 0.6667, 0.1667, 0.473], ["C", 0.8333, 0.5, 0.473], ["C", 0.0, 0.8333, 0.473], ["C", 0.0, 0.3333, 0.473], ["Si", 0.1667, 0.6667, 0.4319], ["Si", 0.3333, 0.0, 0.4319], ["Si", 0.1667, 0.1667, 0.4319], ["Si", 0.3333, 0.5, 0.4319], ["Si", 0.5, 0.8333, 0.4319], ["Si", 0.5, 0.3333, 0.4319], ["Si", 0.6667, 0.6667, 0.4319], ["Si", 0.8333, 0.0, 0.4319], ["Si", 0.6667, 0.1667, 0.4319], ["Si", 0.8333, 0.5, 0.4319], ["Si", 0.0, 0.8333, 0.4319], ["Si", 0.0, 0.3333, 0.4319], ["C", 1.0, 0.5, 0.4183], ["C", 0.1667, 0.8333, 0.4183], ["C", 0.0, 0.0, 0.4183], ["C", 0.1667, 0.3333, 0.4183], ["C", 0.3333, 0.6667, 0.4183], ["C", 0.3333, 0.1667, 0.4183], ["C", 0.5, 0.5, 0.4183], ["C", 0.6667, 0.8333, 0.4183], ["C", 0.5, 1.0, 0.4183], ["C", 0.6667, 0.3333, 0.4183], ["C", 0.8333, 0.6667, 0.4183], ["C", 0.8333, 0.1667, 0.4183], ["Si", 1.0, 0.5, 0.3771], ["Si", 0.1667, 0.8333, 0.3771], ["Si", 0.0, 0.0, 0.3771], ["Si", 0.1667, 0.3333, 0.3771], ["Si", 0.3333, 0.6667, 0.3771], ["Si", 0.3333, 0.1667, 0.3771], ["Si", 0.5, 0.5, 0.3771], ["Si", 0.6667, 0.8333, 0.3771], ["Si", 0.5, 1.0, 0.3771], ["Si", 0.6667, 0.3333, 0.3771], ["Si", 0.8333, 0.6667, 0.3771], ["Si", 0.8333, 0.1667, 0.3771], ["C", 0.1667, 0.6667, 0.3634], ["C", 0.3333, 0.0, 0.3634], ["C", 0.1667, 0.1667, 0.3634], ["C", 0.3333, 0.5, 0.3634], ["C", 0.5, 0.8333, 0.3634], ["C", 0.5, 0.3333, 0.3634], ["C", 0.6667, 0.6667, 0.3634], ["C", 0.8333, 0.0, 0.3634], ["C", 0.6667, 0.1667, 0.3634], ["C", 0.8333, 0.5, 0.3634], ["C", 0.0, 0.8333, 0.3634], ["C", 0.0, 0.3333, 0.3634], ["H", 0.1667, 0.6667, 0.3401], ["H", 0.3333, 0.0, 0.3401], ["H", 0.1667, 0.1667, 0.3401], ["H", 0.3333, 0.5, 0.3401], ["H", 0.5, 0.8333, 0.3401], ["H", 0.5, 0.3333, 0.3401], ["H", 0.6667, 0.6667, 0.3401], ["H", 0.8333, 0.0, 0.3401], ["H", 0.6667, 0.1667, 0.3401], ["H", 0.8333, 0.5, 0.3401], ["H", 0.0, 0.8333, 0.3401], ["H", 0.0, 0.3333, 0.3401], ["Si", 0.997, 0.4976, 0.9982], ["Si", 0.1659, 0.8348, 0.9987], ["Si", 0.0041, 0.0093, 0.0007], ["Si", 0.1648, 0.3327, 0.0022], ["Si", 0.3332, 0.6665, 0.9993], ["Si", 0.3317, 0.1668, 0.0009], ["Si", 0.4991, 0.4964, 0.0007], ["Si", 0.6674, 0.8389, 0.0001], ["Si", 0.4977, 0.9992, 0.9994], ["Si", 0.6592, 0.3341, 0.9996], ["Si", 0.8303, 0.6711, 0.9976], ["Si", 0.8313, 0.1698, 0.0023], ["C", 0.1644, 0.6658, 0.012], ["C", 0.3322, 0.9993, 0.0136], ["C", 0.1675, 0.1687, 0.0154], ["C", 0.3332, 0.5004, 0.0133], ["C", 0.4991, 0.8338, 0.0134], ["C", 0.4971, 0.3322, 0.0153], ["C", 0.6651, 0.6691, 0.0127], ["C", 0.8345, 0.003, 0.014], ["C", 0.6629, 0.1683, 0.0133], ["C", 0.8315, 0.5027, 0.0113], ["C", 0.9981, 0.8362, 0.0119], ["C", 0.9993, 0.3359, 0.0145], ["Si", 0.1661, 0.6664, 0.0539], ["Si", 0.3333, 0.9997, 0.0545], ["Si", 0.1669, 0.1667, 0.0555], ["Si", 0.3335, 0.5001, 0.0546], ["Si", 0.4995, 0.8332, 0.0545], ["Si", 0.4993, 0.3326, 0.0553], ["Si", 0.6666, 0.6671, 0.0543], ["Si", 0.8338, 0.0002, 0.055], ["Si", 0.6651, 0.167, 0.0546], ["Si", 0.8331, 0.5007, 0.0537], ["Si", 0.9994, 0.8337, 0.054], ["Si", 0.0, 0.3343, 0.0551], ["C", 0.1667, 0.5, 0.0684], ["C", 0.3333, 0.8333, 0.0684], ["C", 0.1667, 1.0, 0.0684], ["C", 0.3333, 0.3333, 0.0684], ["C", 0.5, 0.6667, 0.0684], ["C", 0.5, 0.1667, 0.0684], ["C", 0.6667, 0.5, 0.0684], ["C", 0.8333, 0.8333, 0.0684], ["C", 0.6667, 1.0, 0.0684], ["C", 0.8333, 0.3333, 0.0684], ["C", 0.0, 0.6667, 0.0684], ["C", 0.0, 0.1667, 0.0684], ["Si", 0.1667, 0.5, 0.1096], ["Si", 0.3333, 0.8333, 0.1096], ["Si", 0.1667, 1.0, 0.1096], ["Si", 0.3333, 0.3333, 0.1096], ["Si", 0.5, 0.6667, 0.1096], ["Si", 0.5, 0.1667, 0.1096], ["Si", 0.6667, 0.5, 0.1096], ["Si", 0.8333, 0.8333, 0.1096], ["Si", 0.6667, 1.0, 0.1096], ["Si", 0.8333, 0.3333, 0.1096], ["Si", 0.0, 0.6667, 0.1096], ["Si", 0.0, 0.1667, 0.1096], ["C", 0.1667, 0.6667, 0.1233], ["C", 0.3333, 0.0, 0.1233], ["C", 0.1667, 0.1667, 0.1233], ["C", 0.3333, 0.5, 0.1233], ["C", 0.5, 0.8333, 0.1233], ["C", 0.5, 0.3333, 0.1233], ["C", 0.6667, 0.6667, 0.1233], ["C", 0.8333, 0.0, 0.1233], ["C", 0.6667, 0.1667, 0.1233], ["C", 0.8333, 0.5, 0.1233], ["C", 0.0, 0.8333, 0.1233], ["C", 0.0, 0.3333, 0.1233], ["Si", 0.1667, 0.6667, 0.1644], ["Si", 0.3333, 0.0, 0.1644], ["Si", 0.1667, 0.1667, 0.1644], ["Si", 0.3333, 0.5, 0.1644], ["Si", 0.5, 0.8333, 0.1644], ["Si", 0.5, 0.3333, 0.1644], ["Si", 0.6667, 0.6667, 0.1644], ["Si", 0.8333, 0.0, 0.1644], ["Si", 0.6667, 0.1667, 0.1644], ["Si", 0.8333, 0.5, 0.1644], ["Si", 0.0, 0.8333, 0.1644], ["Si", 0.0, 0.3333, 0.1644], ["C", 1.0, 0.5, 0.1779], ["C", 0.1667, 0.8333, 0.1779], ["C", 0.0, 0.0, 0.1779], ["C", 0.1667, 0.3333, 0.1779], ["C", 0.3333, 0.6667, 0.1779], ["C", 0.3333, 0.1667, 0.1779], ["C", 0.5, 0.5, 0.1779], ["C", 0.6667, 0.8333, 0.1779], ["C", 0.5, 1.0, 0.1779], ["C", 0.6667, 0.3333, 0.1779], ["C", 0.8333, 0.6667, 0.1779], ["C", 0.8333, 0.1667, 0.1779], ["Si", 1.0, 0.5, 0.2191], ["Si", 0.1667, 0.8333, 0.2191], ["Si", 0.0, 0.0, 0.2191], ["Si", 0.1667, 0.3333, 0.2191], ["Si", 0.3333, 0.6667, 0.2191], ["Si", 0.3333, 0.1667, 0.2191], ["Si", 0.5, 0.5, 0.2191], ["Si", 0.6667, 0.8333, 0.2191], ["Si", 0.5, 1.0, 0.2191], ["Si", 0.6667, 0.3333, 0.2191], ["Si", 0.8333, 0.6667, 0.2191], ["Si", 0.8333, 0.1667, 0.2191], ["C", 0.1667, 0.6667, 0.2329], ["C", 0.3333, 0.0, 0.2329], ["C", 0.1667, 0.1667, 0.2329], ["C", 0.3333, 0.5, 0.2329], ["C", 0.5, 0.8333, 0.2329], ["C", 0.5, 0.3333, 0.2329], ["C", 0.6667, 0.6667, 0.2329], ["C", 0.8333, 0.0, 0.2329], ["C", 0.6667, 0.1667, 0.2329], ["C", 0.8333, 0.5, 0.2329], ["C", 0.0, 0.8333, 0.2329], ["C", 0.0, 0.3333, 0.2329], ["H", 0.1667, 0.6667, 0.2561], ["H", 0.3333, 0.0, 0.2561], ["H", 0.1667, 0.1667, 0.2561], ["H", 0.3333, 0.5, 0.2561], ["H", 0.5, 0.8333, 0.2561], ["H", 0.5, 0.3333, 0.2561], ["H", 0.6667, 0.6667, 0.2561], ["H", 0.8333, 0.0, 0.2561], ["H", 0.6667, 0.1667, 0.2561], ["H", 0.8333, 0.5, 0.2561], ["H", 0.0, 0.8333, 0.2561], ["H", 0.0, 0.3333, 0.2561], ["O", 0.2559, 0.6608, 0.7618], ["O", 0.6167, 0.9305, 0.7255], ["O", 0.3243, 0.1675, 0.9656], ["O", 0.2979, 0.65, 0.6315], ["O", 0.3654, 0.579, 0.9177], ["O", 0.0724, 0.5388, 0.9146], ["B", 0.734, 0.0892, 0.8095], ["Sc", 0.4743, 0.4148, 0.8393], ["O", 0.7947, 0.8281, 0.9252], ["B", 0.3912, 0.6773, 0.7617], ["B", 0.9314, 0.1977, 0.741], ["O", 0.226, 0.2761, 0.719], ["B", 0.57, 0.4792, 0.9056], ["O", 0.3063, 0.1948, 0.8157], ["O", 0.0323, 0.5776, 0.7372], ["O", 0.1795, 0.9995, 0.6725], ["B", 0.3984, 0.1471, 0.8281], ["O", 0.3635, 0.7925, 0.8175], ["O", 0.7059, 0.5981, 0.6762], ["O", 0.0269, 0.0482, 0.9641], ["B", 0.1668, 0.1631, 0.8101], ["O", 0.7812, 0.0407, 0.9257], ["O", 0.8467, 0.6428, 0.7517], ["B", 0.452, 0.9429, 0.8187], ["O", 0.4576, 0.6849, 0.7359], ["O", 0.5965, 0.1203, 0.7045], ["O", 0.8902, 0.3012, 0.9235], ["O", 0.0327, 0.892, 0.7115], ["O", 0.1065, 0.2, 0.9221], ["B", 0.1777, 0.3849, 0.823], ["O", 0.1667, 0.8443, 0.9636], ["Sc", 0.2317, 0.0061, 0.9374], ["O", 0.6296, 0.335, 0.9641], ["O", 0.3066, 0.1336, 0.6308], ["O", 0.8419, 0.0557, 0.8109], ["B", 0.1653, 0.5807, 0.6457], ["O", 0.8408, 0.8463, 0.7899], ["Sc", 0.9657, 0.4616, 0.6983], ["O", 0.2575, 0.3939, 0.8473], ["O", 0.8492, 0.6622, 0.633], ["O", 0.5145, 0.9853, 0.6312], ["B", 0.1842, 0.6848, 0.7394], ["O", 0.8691, 0.2661, 0.7542], ["B", 0.9444, 0.589, 0.7621], ["B", 0.5949, 0.9898, 0.7013], ["O", 0.7432, 0.3812, 0.7127], ["O", 0.241, 0.7899, 0.7197], ["O", 0.3238, 0.3937, 0.6756], ["B", 0.5941, 0.791, 0.7286], ["O", 0.1443, 0.2745, 0.8033], ["B", 0.8253, 0.6272, 0.6621], ["O", 0.2, 0.3462, 0.6314], ["B", 0.769, 0.2594, 0.6445], ["O", 0.7032, 0.761, 0.7264], ["B", 0.3854, 0.6847, 0.9362], ["B", 0.437, 0.7087, 0.8153], ["O", 0.052, 0.0252, 0.8109], ["B", 0.4492, 0.9427, 0.9365], ["Sc", 0.1299, 0.6536, 0.8201], ["B", 0.7503, 0.9123, 0.9393], ["O", 0.8215, 0.6806, 0.9617], ["O", 0.6931, 0.317, 0.6319], ["B", 0.8284, 0.3138, 0.7781], ["O", 0.628, 0.5193, 0.8122], ["B", 0.9812, 0.4397, 0.9344], ["O", 0.6775, 0.861, 0.9649], ["B", 0.5777, 0.9184, 0.6461], ["O", 0.004, 0.2769, 0.7147], ["B", 0.3315, 0.4038, 0.6464], ["B", 0.0903, 0.6153, 0.8899], ["B", 0.055, 0.0969, 0.9021], ["Sc", 0.348, 0.5702, 0.8758], ["B", 0.0992, 0.1876, 0.9523], ["O", 0.0422, 1.0, 0.6313], ["O", 0.0847, 0.9798, 0.9016], ["O", 0.7592, 0.2224, 0.8008], ["Sc", 0.8957, 0.8698, 0.7459], ["O", 0.3764, 0.0138, 0.8191], ["O", 0.0101, 0.6865, 0.888], ["O", 0.5754, 0.9184, 0.6757], ["O", 0.1737, 0.8624, 0.6326], ["Sc", 0.6832, 0.5455, 0.7173], ["O", 0.7952, 0.279, 0.6743], ["B", 0.1759, 0.0083, 0.6407], ["O", 0.1576, 0.5907, 0.6752], ["O", 0.4788, 0.417, 0.7165], ["Sc", 0.8179, 0.6408, 0.8013], ["O", 0.0337, 0.5078, 0.6311], ["O", 0.5124, 0.4943, 0.8802], ["O", 0.1329, 0.4793, 0.8161], ["O", 0.0343, 0.0991, 0.6898], ["O", 0.152, 0.3135, 0.9665], ["O", 0.3912, 0.0032, 0.9196], ["O", 0.8312, 0.1778, 0.9676], ["O", 0.4999, 0.9969, 0.9641], ["B", 0.0923, 0.2181, 0.707], ["O", 0.7059, 0.5848, 0.9156], ["B", 0.7713, 0.6942, 0.9351], ["O", 0.5959, 0.9881, 0.818], ["B", 0.9746, 0.9349, 0.8795], ["O", 0.4965, 0.2395, 0.846], ["O", 0.9343, 0.0769, 0.7474], ["O", 0.9451, 0.6465, 0.8378], ["O", 0.0361, 0.6863, 0.7841], ["O", 0.5027, 0.3568, 0.9224], ["B", 0.9545, 0.7105, 0.8637], ["B", 0.54, 0.3793, 0.9515], ["B", 0.0796, 0.0002, 0.6918], ["O", 0.1851, 0.6308, 0.8684], ["O", 0.4557, 0.8251, 0.9258], ["O", 0.965, 0.0604, 0.8782], ["O", 0.4624, 0.4742, 0.6321], ["O", 0.3344, 0.6581, 0.9643], ["O", 0.9114, 0.8151, 0.8638], ["O", 0.9392, 0.6266, 0.6782], ["B", 0.8291, 0.1734, 0.9386], ["O", 0.9882, 0.4804, 0.9628], ["O", 0.6436, 0.8512, 0.6326], ["Sc", 0.1431, 0.7931, 0.6835], ["O", 0.8472, 0.4498, 0.7777], ["B", 0.907, 0.9775, 0.8042], ["B", 0.3513, 0.366, 0.7036], ["B", 0.698, 0.2572, 0.6978], ["O", 0.4699, 0.6635, 0.8391], ["O", 0.8262, 0.1862, 0.631], ["O", 0.5069, 0.4748, 0.9656], ["O", 0.46, 0.6809, 0.7871]]}, "definitions": "The barrier for holes is the channel's valence edge less the insulator's, and that for electrons is the insulator's conduction edge less the channel's. By our own rule, the glass's valence edge passes over one filled level for every 20 anions, which in oxides usually puts it 0.2 to 0.7 eV under the highest, and with nitrogen can put it further. Its conduction edge passes over up to as many empty levels that are spread over fewer than ten atoms.", "run_times": ["r²SCAN and HSE06 on the channel's crystal (8 atoms): 8 s on 16 vCPUs (Intel Xeon).", "melt, quench and vibrations of the glass with PET-MAD, 6 runs (125 atoms): 2,431 to 2,560 s each on 4 vCPUs (AMD EPYC).", "r²SCAN relaxation of the glass in the DFT code, 6 runs (125 atoms): 290 to 943 s each on 16 vCPUs (AMD EPYC).", "levels of the glass in the DFT code, once with HSE06 and twice with dielectric-dependent PBE0, 6 runs (125 atoms): 259 to 428 s each on 16 vCPUs (AMD EPYC, Intel Xeon).", "melt and quench of the insulator on the channel with PET-MAD, 10 runs (295 atoms): 760 to 7,579 s each on 16 vCPUs (AMD EPYC, Intel Xeon).", "r²SCAN relaxation of the stack in the DFT code, 10 runs (391 atoms): 190 to 588 s each on 16 vCPUs (AMD EPYC, Intel Xeon)."]}